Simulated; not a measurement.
{"formula": "AgBiP2Se6", "space_group": "R-3", "property": "point defect", "of": {"defect": "O on Se's site", "site": ["Se", "18f", 0.0009, 0.3746, 0.6274]}, "method": {"name": "r²SCAN+rVV10 supercell at one k-point, searched from several starting structures in PBEsol, corrected for its size, and set against HSE06's band edges", "program": "VASP 6.6.1, with our DFT code for the band edges and the permittivity, and pydefect 0.10.1 for the correction", "known_error": "This sort of defect wasn't checked systematically, but donors' levels deeper than 0.1 eV were 0.4 eV from measured ones on average, and anion vacancies' 0.6 eV, and localised holes were up to 0.8 eV too deep; formation energies were 0.5 eV off for Schottky and Frenkel pairs, nearly all in halides, and a like calculation of neutral oxygen vacancies was 0.8 eV off."}, "notes": ["O₂ is taken as no richer than at 1000 K and 1 bar, and all else is at 0 K.", "The remaining notes are on the crystal's structure and ground state.", "r²SCAN+rVV10 puts Cu's and Ag's filled d levels too high, so such a compound's gap is typically 0.6 to 1.1 eV too narrow, and can close.", "With spin–orbit coupling a gap in r²SCAN+rVV10 is usually too narrow, so it needn't be nearer the real one than the gap without."], "caution": "Some of these results are doubtful; see the notes after them.", "structure": {"cell": {"a": 6.665, "c": 40.044}, "sites": [["Ag", "6c", 0, 0, 0.0932], ["Bi", "6c", 0, 0, 0.4125], ["P", "6c", 0, 0, 0.2223], ["P", "6c", 0, 0, 0.2789], ["Se", "18f", 0.0009, 0.3746, 0.6274], ["Se", "18f", 0.0113, 0.6475, 0.8716]], "relaxed_in": "r²SCAN+rVV10", "starting_structure": "a measured one from the Crystallography Open Database"}, "values": {"host_band_gap_eV": 2.04, "stable_charges": [1, 0, -2], "transition_levels": [{"charges": "+1/0", "above_valence_band_eV": 0.18, "below_conduction_band_eV": 1.87}, {"charges": "0/-2", "above_valence_band_eV": 1.79, "below_conduction_band_eV": 0.26}], "formation_energy_with_fermi_level_at_valence_band_top_eV": {"+1": 0.48, "0": 0.66, "-1": 2.74, "-2": 4.23}, "formation_energy_with_fermi_level_in_mid_gap_eV": 0.66, "growth_for_these_energies": {"favours_the_defect": "most", "chemical_potentials_from_elements_at_0_K_eV": {"O": -3.1, "Se": -0.25}, "in_equilibrium_with": ["solid Ag₂PSe₃ from the Materials Project", "solid Ag₃P₁₁ from the Materials Project", "solid AgBiSe₂ from the Materials Project", "solid BiP₃O₉ from the Materials Project"]}, "unpaired_electrons": {"+1": 1, "0": 0, "-2": 0}, "capture_of_a_carrier": {"charge_before": -2, "captures": "hole", "zero_phonon_line_eV": 1.49, "relaxation_energy_eV": 0.65, "mean_phonon_energy_meV": 24, "huang_rhys_factor": null, "classical_barrier_to_nonradiative_capture_eV": 0.28, "emission_peak_if_radiative_eV": 0.85, "emission_width_at_300_K_eV": 0.45}}, "ground_state": {"method": "r²SCAN+rVV10", "program": "our DFT code", "energy_above_hull_meV_per_atom": 0, "magnetic_order": "none"}, "notes_on_the_results": {"notes": ["Charges from +2 to −2 were calculated, in a supercell of 60 atoms whose images lie 11.5 Å apart. There, at one mean-value k-point, away from Γ, VASP relaxed 18 defect structures with PBEsol, and then, with r²SCAN+rVV10, the best at each charge that the defect held. A relaxation stops, often at its first step in the second functional, once it is predicted to gain under 4 meV more in the first or 8 meV in the second, and that gain is counted. One that runs out of steps may have up to 50 meV left. The size correction (after Kumagai and Oba) uses a static permittivity taken as 8 to 25 by axis. In our DFT code's perturbation theory with r²SCAN a polar vibration is too near zero in frequency to fix the permittivity, and that vibration is taken as real and very soft. Of two sites it is on the one that is lowest at a charge of 0, by 0.02 eV in PBEsol. Its other charges were started only there, and on another site its levels may differ.", "Aligned by the mean electrostatic potential, HSE06's valence-band top lies 0.21 eV below r²SCAN+rVV10's, and its conduction-band bottom 0.20 eV above r²SCAN+rVV10's, whose gap is 1.63 eV with the supercell's settings. These values leave out spin–orbit coupling, which narrows the ground state's gap by 0.36 eV. Unless it is said below, a deep level stays put while those edges move, so its depth changes by that edge's shift.", "At the level (+1/0) the hole is localised on and around one Ag (one with 6 Se neighbours). Its energy is taken from the orbital that it empties, in the distorted cell with that orbital filled, since r²SCAN would spread it out, and moves with the valence-band top from r²SCAN to HSE06. In our tests holes that spread this far over their neighbours came out 0.2 to 0.3 eV too deep in a cell of the usual size. The level (0/−2) takes more than one electron at once (negative U), and there the charge −1 lies 0.29 eV higher.", "At a charge of 0, it has 1 P at 1.53 Å, where Se had 1 P at 2.19 Å, and lies 0.8 Å off the site. At a charge of −2, it has 1 P at 1.57 Å, where Se had 1 P at 2.19 Å, and lies 1.1 Å off the site, and one P atom has moved 0.8 Å towards the defect's site. At a charge of +1 the defect has the localised hole. 31% of its orbital is on one Ag, with 45% in all on four Se nearby. The Ag's 6 bonds to Se, of 2.72 to 3.21 Å, change by between −0.30 and +0.26 Å. The Ag moves 0.36 Å relative to those neighbours.", "At a charge of −2 the defect can capture a hole from the valence-band top, which frees 1.49 eV. The atoms then move, by 13.6 amu^½ Å in mass-weighted distance, and give 0.65 eV to phonons, so the emission peaks at 0.85 eV. Of that relaxation, 0.12 eV is the correction for the cell's size, mostly for the ions' polarisation beyond it. The motion and its forces are only those within the cell. By the forces that set off that motion, the phonons' mean energy is 24 meV, and so the Huang–Rhys factor is 27. That makes the band 0.29 eV wide at half its height in the cold, and 0.45 eV at 300 K. The two states' parabolas cross 0.28 eV up, which is the classical barrier to capture without light. Any error in HSE06's gap passes into these energies. This capture is at the level (−1/−2), 1.49 eV above the valence-band top and 0.55 eV below the conduction-band bottom. That isn't among the levels above, since the state at a charge of −1 misses being stable by 0.29 eV where it comes nearest. In that state, with one unpaired electron and 59% of the atoms' spin on two Se and one P, it has 1 P at 1.55 Å, where Se had 1 P at 2.19 Å, and lies 0.8 Å off the site. Stiff modes rule the phonons' mean energy, and far softer ones the atoms' motion, so that Huang–Rhys factor can't be trusted. In our tests in GaN, this method's emission peaks were 0.15 to 0.9 eV too low.", "That near the conduction-band bottom, and at so high a charge, (0/−2) may not lie in the gap at all, given the error of the correction for the cell's size.", "At a charge of +1 the hole is no deeper than so loose a carrier can come out too deep, so it may not be localised at all. An electron that might trap itself beside it wasn't sought. Only the nearest neighbours are listed, so longer bonds may be left out.", "The remaining notes are on the crystal's structure and ground state.", "The ground state's band edges weren't searched for again with spin–orbit coupling, so its gap with that may be too wide."]}, "run_times": {"this_property": ["Our DFT code, r²SCAN single point (20 atoms, 25 k-points): 11 s on 4 vCPUs (AMD EPYC).", "Our DFT code, r²SCAN single point (20 atoms, 98 k-points): 10 s on 16 vCPUs (AMD EPYC).", "Our DFT code, r²SCAN single point with band energies, 3 runs (20 atoms, 25 k-points): from 8 s (bands at 19 k-points) to 10 s (bands at 41 k-points) on 16 vCPUs (AMD EPYC), summing to 27 s.", "Our DFT code, r²SCAN single point with band energies (20 atoms, 49 k-points, bands at 4 k-points): 20 s on 4 vCPUs (AMD EPYC).", "Our DFT code, HSE06 single point with band energies (20 atoms, 25 k-points, bands at 3 k-points): 3.7 min on 16 vCPUs (AMD EPYC).", "Our DFT code, r²SCAN DFPT Γ-point phonons, permittivity and Born charges with their ground state (20 atoms, 32 k-points, further k-points of its own for the field's response): 3.4 min on 16 vCPUs (AMD EPYC).", "pydefect, finite-size charge corrections, 24 runs: 2 to 4 s each on 4 vCPUs, summing to 57 s.", "Its runs, timed or not, include those on the perfect crystal, and any on an element, but not those behind its hull of competing phases."]}}